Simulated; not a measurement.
{"formula": "GaAl4P5", "space_group": "Imm2", "property": "surface energy and band edges", "of": {"face": "(1 5 2)", "terminations": ["GaAl4P5, with GaAl4P5 at 1.94 Å beneath it as cut", "GaAl4P5, with GaAl4P5 at 1.94 Å beneath it as cut"]}, "method": {"name": "r²SCAN on a slab, with HSE06 for the band edges that are marked so", "program": "dft", "known_error": "In our tests on ten faces, ionisation energies were on average 0.4 eV off in HSE06 and 0.8 in r²SCAN, and up to 1.1 and 1.7 too low (MgO), and seven faces' affinities 0.3 and 0.4 eV off on average, and up to 0.9 and 1.2; the surface energy is untested."}, "notes": ["The band edges are the crystal's own, and leave out the face's states in the gap, which either side may hold.", "The cut breaks 7.6 Al–P (2.37 Å) and 1.9 Ga–P (2.37 Å) bonds per nm², for the two new faces together.", "The slab's two sides end in the same planes, but their atoms may lie differently, so its energy and stress are their means, and any pair of numbers has one for each.", "The slab is bare and stoichiometric. A learned potential (PET-OMat) chose its cut and starting positions, from which r²SCAN relaxed it, with its middle held. A reconstruction may have been missed.", "The remaining notes are on the crystal's structure and ground state.", "The gap in r²SCAN is typically 20 to 30% too narrow, by our tests."], "structure": {"cell": {"a": 3.873, "b": 19.354, "c": 5.471}, "sites": [["Ga", "2a", 0, 0, 0], ["Al", "4d", 0, 0.1998, 0.0002], ["Al", "4d", 0, 0.4002, 0], ["P", "2b", 0, 0.5, 0.7497], ["P", "4d", 0, 0.0999, 0.7497], ["P", "4d", 0, 0.3, 0.7502]], "relaxed_in": "r²SCAN", "starting_structure": "a guess, made by putting other elements into another crystal's structure, and relaxing or resizing it with learned potentials", "slab": {"atoms": 90, "thickness_A": 17.4, "surface_cell": {"a": 9.48, "b": 11.61, "gamma": 74.2}}}, "values": {"mean_surface_energy_J_per_m2": 1.02, "ionisation_energy_eV": [5.87, 5.86], "electron_affinity_eV": [3.96, 3.95], "ionisation_energy_hse06_eV": [6.12, 6.11], "electron_affinity_hse06_eV": [3.85, 3.84], "empty_surface_states_below_conduction_bottom_eV": 0.43, "mean_tensile_surface_stress_averaged_over_directions_N_per_m": 0.6, "outer_atoms_move_out_from_slab_middle_A": [{"P": 0.17, "Ga": -0.44, "Al": -0.43}, {"P": 0.17, "Ga": -0.43, "Al": -0.43}]}, "ground_state": {"method": "r²SCAN", "program": "dft", "energy_above_hull_meV_per_atom": 2, "magnetic_order": "none"}, "run_times": {"this_property": ["The learned potential PET-OMat, first guess at the structure, which DFT may not use (10 atoms): 8 s on 4 vCPUs (AMD EPYC).", "The learned potential PET-OMat, screening and relaxations of candidate slabs, 3 runs (at most 128 atoms): from 28 s (1 face) to 3.7 min (14 faces) on 16 vCPUs, summing to 4.7 min.", "r²SCAN single point, 8 runs (cell with vacuum): from 15 s (30 atoms, 24 k-points) to 46 s (90 atoms, 8 k-points) on 16 vCPUs (AMD EPYC), summing to 3.5 min.", "r²SCAN single point, 9 runs: from 11 s (10 atoms, 104 k-points) to 38 s (60 atoms, 3 k-points, cell with vacuum) on 4 vCPUs (AMD EPYC), summing to 3.0 min.", "r²SCAN relaxation in a fixed cell, 8 runs (cell with vacuum): from 9 s (20 atoms, 15 k-points, 4 steps) to 35 s (90 atoms, 4 k-points, 4 steps) on 16 vCPUs (AMD EPYC), summing to 2.6 min.", "r²SCAN single point with band energies, 4 runs (cell with vacuum): from 36 s (30 atoms, 24 k-points, bands at 33 k-points) to 98 s (90 atoms, 8 k-points, bands at 13 k-points) on 16 vCPUs (AMD EPYC), summing to 4.5 min.", "r²SCAN single point with band energies, 2 runs (10 atoms, bands at 1 k-point): 8 s (64 k-points) and 8 s (48 k-points) on 4 vCPUs (AMD EPYC).", "HSE06 single point with band energies (10 atoms, 64 k-points, bands at 2 k-points): 19 s on 16 vCPUs (AMD EPYC).", "HSE06 single point, 4 runs (cell with vacuum): from 91 s (20 atoms, 12 k-points) to 9.4 min (60 atoms, 4 k-points) on 16 vCPUs (AMD EPYC), summing to 20 min.", "Together these used 9.6 vCPU-hours.", "These runs were for 4 cuts of its faces together."]}}